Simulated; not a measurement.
{"title": "A matched pair for the selective deposition of Ru: Ru(EtCp)(NC₄H₄), with aniline as the inhibitor, on TiN(100) and on SiO₂", "precursor": "Ru(EtCp)(NC₄H₄) [(ethylcyclopentadienyl)(pyrrolyl)ruthenium]", "inhibitor": "aniline", "co-reactant": "H₂ [hydrogen]", "series": ["Selective deposition: each precursor, after aniline, on two surfaces. The first is bare TiN(100), and the second is amorphous SiO₂ with 4.1 OH per nm²", "Selective deposition: Ru(EtCp)(NC₄H₄) [(ethylcyclopentadienyl)(pyrrolyl)ruthenium], after each inhibitor, on two surfaces. The first is bare TiN(100), and the second is amorphous SiO₂ with 4.1 OH per nm²"], "method": "Plane-wave PAW DFT, on periodic slabs. Learned potentials quenched any glass and proposed the poses and paths, and r²SCAN+rVV10 refined the lowest, so it gives the structures, bond lengths and charges. The other functionals' energies are single points on those structures, with hybrids only where the slab has a gap. A lower pose or path may exist, and only a few sorts of first reaction were searched. On a layer those were up to three sorts at what is left of the surface, and one attack on the inhibitor.", "known_errors": "Such calculations failed our test of whether they predict a measured selectivity. A kinetic rule, which we fixed beforehand, turned their energies into a call of growth on one surface, on the other, or with no selectivity. It was right for 22 of 50 published cases (44%), where always saying “no selectivity” is right for 25. Of the 25 selective cases it got 6 and had 3 backwards, and it called 9 of the other 25 selective. Where all the functionals agreed it was right for 19 of 38. On 24 further cases it got 11, as does that same guess. This tests the slabs, the energies and that rule together, and says nothing of any one energy's accuracy. The simpler comparisons of rates that are given here weren't tested themselves, and neither they nor the methods' agreement should be read as a forecast of whether or where a film grows. Each surface is one small, ideal patch, which is taken to stay as it is. A rate is that of the most reactive site that was found, however scarce, so a face with few such sites can seem as reactive as one with many. Steps, grain boundaries, dirt, later reactions, the precursor's decomposition in the gas and the growth of nuclei are left out, so a ratio of first steps' rates isn't a film's selectivity. This method's transition states missed our check against measurements: r²SCAN+rVV10 put 18 of 19, mostly of small molecules on silicon and metals, lower against the gas than experiments do, and was off by 0.38 eV on average (76% of their mean size, or 3.7 decades in a rate at 250 °C), and rev-vdW-DF2 by 0.30 eV (59%). A second check judged r²SCAN+rVV10's mean errors by pass marks that we fixed beforehand. Its measurements are mostly of small molecules, and its desorptions mostly of weakly bound ones, near 200 K. The 55 free-energy barriers to desorption from metals were 22% off, mostly too high, which passes, but is no better than guessing one value for all (rev-vdW-DF2 was 30% off, mostly too low, and misses). Without Au and Ag r²SCAN+rVV10's error is 32%, which would miss. The 31 on bare oxides and graphite were 18% off, which passes (rev-vdW-DF2 was 29% off, and misses). The 20 prefactors of desorption were 1.5 decades off, mostly too high, which only just passes, but is no better than guessing one value for all. The 16 free-energy barriers to a first reaction on metals were 26% off, mostly too low, which misses (rev-vdW-DF2 was 26% off, mostly too low, and misses). The 14 free-energy barriers to a layer's decomposition on metals were 51% off, mostly too high, which misses, and is no better than guessing one value for all (rev-vdW-DF2 was 50% off, and misses). The worst was four times too high, in a perfect layer that left its fragments no free site, and 3 more layers gave no value. The 10 chances that a precursor reacts at a collision were 4.2 decades off, too high in 8, which misses, and is no better than guessing one value for all (rev-vdW-DF2 was 4.0 decades off, too high in 8, and misses). About half of those references are our estimates from the dose that saturates a face, whereas the calculation is for its best site. The 12 chances that H₂ or CH₄ reacts at a collision with a metal were 1.6 decades off, too high in 12, which passes (rev-vdW-DF2 was 1.0 decades off, too high in 10, and passes). The 43 full layers' densities were 27% off, which misses. On metals the outcome was right for 42 of 43 molecules that react on heating, and 18 of 27 that leave whole, which misses. Another 5 of its slowest cases hadn't ended. No rate was checked for a precursor of Mo, Ru or Hf, on a native oxide, or for any precursor on a layer. The SiO₂ slab isn't in its lowest form. The values here count from the slab as it was prepared, unless they say otherwise.", "definitions": "Energies are electronic ones, in eV, with no zero-point term. A binding energy, a top and a reaction energy count from the surface and the molecule apart, and are negative where they lie lower. A reaction's top is its highest saddle, or what stands in for one, and its products may lie higher still. Its barrier is that top above the whole molecule's bound state, as it's given. No barrier was searched between that state and the gas or a path's start, so the desorption barrier is taken as the binding's size. A reaction's values are those of the site where its path was followed, and its product may lie lower at another. A table of the fastest reaction's rates takes each method's own fastest at each temperature. But on a layer each reaction's way in from the gas was followed too, and gives the top where it's the harder step. A layer's loss counts from the intact layer, with any co-reactant apart. It's that of one of the better-held molecules, so a weaker one may go sooner, and the last ones later. A method that has no value for it is given r²SCAN+rVV10's in the fates. Those and the uptakes are a freshly dosed layer's, before any co-reactant. A star marks what is bound to the surface, and ·H a molecule or ligand that has taken up a hydrogen.", "rates": {"about": "Rates are by transition-state theory, from each named method's energies on r²SCAN+rVV10's structures, with a value for each temperature. The spread is the range of the methods' logarithms. rev-vdW-DF2 and optB88-vdW are close kin, so their agreement shows little. Gases are ideal, with their translation, rigid rotation, symmetry number and spin. Calculated vibrations are r²SCAN+rVV10's harmonic ones, of the whole molecule and of the surface's light atoms that it engages. A small imaginary one counts as real, and any under 50 cm⁻¹ is raised to that. Estimated vibrations come from a rule of ours, which turns a gas's rigid motions into soft vibrations and is fitted to calculated ones, so their prefactors are only typical ones. On 919 calculated states, most of them outside that fit, it misses the free energy's thermal part by 12% on average (about 13-fold in a rate at 280 °C), and by far more with bulky ligands, so it's shifted to match a like calculated state where there is one. For a bulky precursor that is bonded or reacting on an insulator's layer, that shift instead comes from fits of ours to how tightly its structure is held, made on about 4,000 calculated states. With each face left out in turn, they miss those states' thermal part by 5% on average (about threefold in a rate at 250 °C). They're less sure in the most crowded states, and at a top that is no saddle. On a conductor's layer the same fits are used, and are less sure, since they were made on insulators. They're corrected there by half of their mean miss on the clean face, for that precursor or else for others. Every site is taken to cover 0.2 nm², to match the calculated one, to ignore its neighbours and to trap each molecule that strikes it while it's empty. Desorption follows from that by detailed balance. “At once” marks a constant over kT/h, about 10¹³ s⁻¹, where this theory fails and no spread is given. A reaction's rate is how fast an unreacted site is converted for good, if that were its only reaction. A product can fall back until its by-product leaves, or until a further step uses it up, which is assumed to take a second. Only the time that a site spends unreacted is counted, unless a reaction's note says otherwise, so a rate can exceed that step's. A layer's group that leaves as a molecule counts as lost only once it's in the gas. An H atom that splits off an arriving molecule on a metal is assumed not to return. The rate includes the wait for a molecule, so it can't exceed the collisions, and methods that all reach that limit may still differ on the barrier. Tunnelling, other conformers and a weakly bound molecule's free gliding are left out, so the spread isn't the whole error. These are single steps on an ideal face, and not rates of growth.", "celsius": [150, 250, 350], "pressures_Pa": {"precursor": 10, "inhibitor": 100, "co-reactant": 100}}, "surfaces": {"TiN(100)": {"is": "bare TiN(100)", "work_function_eV": {"r²SCAN+rVV10": 2.79}}, "SiO₂": {"is": "amorphous SiO₂ with 4.1 OH per nm²", "note": "This is one patch of 1.5 nm² of one glass, whose sites differ from each other and from other patches'. It has strained small rings, and hollows about 5 Å deep.", "slab's_band_edges_from_the_vacuum_eV": {"r²SCAN+rVV10": {"highest_filled": -8.15, "lowest_empty": -1.93}, "HSE06-D3(BJ)": {"highest_filled": -9.09, "lowest_empty": -1.75}}}}, "precursor_on_the_clean_surfaces": {"TiN(100)": {"doubts": ["Some of these results are doubtful; see the notes after them."], "whole_molecule": {"held_by": "1 bond between its N and the face's Ti", "shortest_distances_Å": {"its N to the face's Ti": 2.24}, "bader_charge_of_the_bound_molecule_e": -0.11, "binding_energy_eV": {"r²SCAN+rVV10": -1.65, "rev-vdW-DF2": -1.42, "optB88-vdW": -1.66, "spread": "0.24 eV (15%)"}, "vibrations": "calculated", "desorption": {"log10_prefactor_per_second_at_250_C": 18.3, "log10_rate_constant_per_second": {"r²SCAN+rVV10": [-0.3, 3.2, 5.6], "rev-vdW-DF2": [2.3, 5.4, 7.4], "optB88-vdW": [-0.5, 5.5]}}}, "fastest_reaction_by_r²SCAN+rVV10_at_250_C": {"equation": "Ru(EtCp)(NC₄H₄) → Ru(EtCp)* + NC₄H₄*", "doubts": ["Its top is the highest structure on the lowest way through all that DFT's search calculated, and may be no true saddle.", "Some of these results are doubtful; see the notes after them."], "sort": "scission of its Ru–NC₄H₄ bond", "lengths_at_its_top_Å": {"Ru–N, parting": 2.97, "Ru–C, parting": 3.17}, "bader_charge_of_the_gas's_atoms_at_its_end_e": -0.99, "reaction_energy_eV": {"r²SCAN+rVV10": -2.56, "rev-vdW-DF2": -2.2, "optB88-vdW": -2.53, "spread": "0.36 eV (14%)"}, "vibrations": "calculated and estimated", "log10_prefactor_per_second_at_250_C": 13.2, "notes_on_the_results": {"doubts": ["An approximate top stands in for its transition state, so its rate is rough.", "A stretch of that way, between two like minima, has no located saddle, and a higher one may lie there.", "Its reaction energy is that of a lower form of the product, to which no way was calculated."]}}, "other_reactions": [{"equation": "Ru(EtCp)(NC₄H₄) → C₁₁H₁₂NRu* + H*, by C–H scission, with the H going to the face's N", "doubts": ["Some of these results are doubtful; see the notes after them."], "r²SCAN+rVV10": {"reaction_energy_eV": -0.91}, "notes_on_the_results": {"doubts": ["At 250 °C its product mostly falls back.", "On its path the molecule comes near its periodic image, so the values include that contact."]}}, {"equation": "Ru(EtCp)(NC₄H₄) → C₁₁H₁₂NRu* + H*, by C–H scission, on the face's metal atoms", "doubts": ["Some of these results are doubtful; see the notes after them."], "r²SCAN+rVV10": {"reaction_energy_eV": -1.63}, "notes_on_the_results": {"doubts": ["Its path passes through a minimum at -2.63 eV in r²SCAN+rVV10, and its rate includes the wait there, with another state's vibrations standing in for that minimum's."]}}, {"equation": "Ru(EtCp)(NC₄H₄) → Ru(NC₄H₄)* + EtCp*", "doubts": ["Some of these results are doubtful; see the notes after them."], "r²SCAN+rVV10": {"reaction_energy_eV": -1.71}, "notes_on_the_results": {"doubts": ["Its path passes through a minimum at -2.60 eV in r²SCAN+rVV10, and its rate includes the wait there, with another state's vibrations standing in for that minimum's.", "On its path the molecule comes near its periodic image, so the values include that contact."]}}], "notes_on_the_results": {"doubts": ["The lowest pose, at -2.58 eV in r²SCAN+rVV10, has one of the molecule's own bonds open. It isn't taken as the bound molecule, as a reaction's path opens such a bond on its way. That can be easy, and a molecule that settles in that pose is held more firmly, and may face higher barriers, than is given."]}}, "SiO₂": {"cell": "1.45 nm², 101 atoms before the gas, 1×1 k-points and 540 eV", "whole_molecule": {"held_by": "2 hydrogen bonds between its N and the face's H", "shortest_distances_Å": {"its N to the face's H": 1.61}, "bader_charge_of_the_bound_molecule_e": 0.1, "binding_energy_eV": {"r²SCAN+rVV10": -1.49, "rev-vdW-DF2": -1.44, "optB88-vdW": -1.76, "HSE06-D3(BJ)": -1.63, "ωB97M-V": -1.49, "spread": "0.32 eV (21%)"}, "vibrations": "calculated", "desorption": {"log10_prefactor_per_second_at_250_C": 18.8, "log10_rate_constant_per_second": {"r²SCAN+rVV10": [2.0, 5.2, 7.4], "rev-vdW-DF2": [2.6, 5.7, 7.8], "optB88-vdW": [-1.1, 2.7, 5.3], "HSE06-D3(BJ)": [0.4, 6.3], "ωB97M-V": [2.0, 5.3, 7.4]}}}, "fastest_reaction_by_r²SCAN+rVV10_at_250_C": {"equation": "O–H* + Ru(EtCp)(NC₄H₄) → O–Ru(EtCp)* + pyrrole", "doubts": ["Its rate, and any one energy for its whole equation, let the by-product leave as the product takes its settled form, which has more bonds to the face. No barrier to that was searched for, so the rate is an upper limit."], "sort": "exchange of its NC₄H₄ with the face's O–H", "lengths_at_its_top_Å": {"O–H, parting": 1.65, "H–N, forming": 1.05, "Ru–O, forming": 2.64}, "reaction_energy_with_the_by_product_in_the_gas_eV": {"r²SCAN+rVV10": 0.42, "rev-vdW-DF2": 0.45, "optB88-vdW": 0.11, "HSE06-D3(BJ)": 0.37, "ωB97M-V": 0.42, "spread": "0.34 eV (81%)"}, "vibrations": "calculated", "log10_prefactor_per_second_at_250_C": 12.6, "notes_on_the_results": {"doubts": ["A path with a saddle 0.73 eV lower was passed over, for its poorer product or its other stages."]}}, "other_reactions": [{"equation": "O–H* + Ru(EtCp)(NC₄H₄) → O–Ru(NC₄H₄)* + EtCpH", "doubts": ["Its rate, and any one energy for its whole equation, let the by-product leave as the product takes its settled form, which has more bonds to the face. No barrier to that was searched for, so the rate is an upper limit.", "Some of these results are doubtful; see the notes after them."], "r²SCAN+rVV10": {"reaction_energy_with_the_by_product_in_the_gas_eV": 1.74}, "notes_on_the_results": {"doubts": ["Another proposed path, which might be lower, came to nothing in DFT."]}}]}}, "inhibitor_on_the_clean_surfaces": {"TiN(100)": {"whole_molecule": {"held_by": "1 bond between its N and the face's Ti", "shortest_distances_Å": {"its N to the face's Ti": 2.37}, "bader_charge_of_the_bound_molecule_e": -0.05, "binding_energy_eV": {"r²SCAN+rVV10": -1.35, "rev-vdW-DF2": -1.16, "optB88-vdW": -1.31, "spread": "0.19 eV (14%)"}, "vibrations": "calculated", "desorption": {"log10_prefactor_per_second_at_250_C": 17.6, "log10_rate_constant_per_second": {"r²SCAN+rVV10": [2.8, 5.7, 7.6], "rev-vdW-DF2": [5.0, 7.5, 9.1], "optB88-vdW": [3.2, 6.0, 7.9], "spread": [2.2, 1.8, 1.5]}}}, "fastest_reaction_by_r²SCAN+rVV10_at_250_C": {"equation": "aniline → NHPh* + H*, by N–H scission, with the H going to the face's N", "doubts": ["Some of these results are doubtful; see the notes after them."], "sort": "scission of its N–H bond at the face's N", "lengths_at_its_top_Å": {"N–H, parting": 1.37, "H–N, forming": 1.25}, "bader_charge_of_the_gas's_atoms_at_its_end_e": -0.31, "reaction_energy_eV": {"r²SCAN+rVV10": -0.71, "rev-vdW-DF2": -0.42, "optB88-vdW": -0.57, "spread": "0.29 eV (41%)"}, "vibrations": "calculated and estimated", "log10_prefactor_per_second_at_250_C": 12.7, "notes_on_the_results": {"doubts": ["By r²SCAN+rVV10 at 250 °C its H could return within a second, so its rate holds only if that H is carried off."]}}, "other_reactions": [{"equation": "aniline → C₆H₆N* + H*, by C–H scission, on the face's metal atoms", "doubts": ["Some of these results are doubtful; see the notes after them."], "r²SCAN+rVV10": {"reaction_energy_eV": -0.55}, "notes_on_the_results": {"doubts": ["Its reaction energy is that of a lower form of the product, to which no way was calculated."]}}, {"equation": "aniline → C₆H₆N* + H*, by C–H scission, with the H going to the face's N", "r²SCAN+rVV10": {"reaction_energy_eV": -0.03}, "notes_on_the_results": {"doubts": ["At 250 °C its product mostly falls back."]}}]}, "SiO₂": {"cell": "1.45 nm², 101 atoms before the gas, 1×1 k-points and 540 eV", "whole_molecule": {"held_by": "1 hydrogen bond between its N and the face's H", "shortest_distances_Å": {"its N to the face's H": 1.73}, "bader_charge_of_the_bound_molecule_e": 0.11, "binding_energy_eV": {"r²SCAN+rVV10": -1.13, "rev-vdW-DF2": -1.03, "optB88-vdW": -1.3, "HSE06-D3(BJ)": -1.16, "ωB97M-V": -1.17, "spread": "0.27 eV (24%)"}, "vibrations": "calculated", "desorption": {"log10_prefactor_per_second_at_250_C": 17.4, "log10_rate_constant_per_second": {"r²SCAN+rVV10": [7.5, 9.0], "rev-vdW-DF2": [6.3, 8.5, 9.9], "optB88-vdW": [5.8, 7.7], "HSE06-D3(BJ)": [7.2, 8.8], "ωB97M-V": [7.1, 8.7]}}}, "fastest_reaction_by_r²SCAN+rVV10_at_250_C": {"equation": "OH* + aniline → NHPh* + H₂O", "doubts": ["Some of these results are doubtful; see the notes after them."], "sort": "condensation of its N–H with the face's O–H group", "lengths_at_its_top_Å": {"N–H, parting": 1.34, "O–H, parting": 1.34, "Si–N, forming": 1.85, "H–O, forming": 1.18}, "desorption_barrier_of_the_by_product_eV": {"r²SCAN+rVV10": 0.5, "rev-vdW-DF2": 0.38, "optB88-vdW": 0.46, "HSE06-D3(BJ)": 0.39, "ωB97M-V": 0.47, "spread": "0.12 eV (24%)"}, "vibrations": "calculated", "log10_prefactor_per_second_at_250_C": 11.8, "notes_on_the_results": {"doubts": ["An approximate top stands in for its transition state, so its rate is rough.", "Its top is a saddle that a separate search of ours found, and wasn't converged again here."]}}, "other_reactions": [{"equation": "aniline → NHPh* + H*, by N–H scission, opening one of the face's Si–O bonds", "r²SCAN+rVV10": {"reaction_energy_eV": -0.46}, "notes_on_the_results": {"doubts": ["At 250 °C its product mostly falls back."]}}]}}, "inhibitor_layers": {"TiN(100)": {"form": "a layer of C₆H₆N from aniline, held by N–Ti bonds (aniline → C₆H₆N* + ½ H₂)", "doubts": ["Some of these results are doubtful; see the notes after them."], "molecules_in_the_cell": 8, "height_Å": 6.5, "bonds_to_the_face": {"N–Ti": {"for_each_molecule": 1.0, "mean_Å": 1.97}}, "share_of_the_face_hidden_from_above": 0.92, "widest_opening_from_above_Å": 0.9, "widest_opening_with_one_missing_Å": 2.0, "energy_of_adding_the_first_eV": {"r²SCAN+rVV10": -1.27, "rev-vdW-DF2": -0.99, "optB88-vdW": -1.19, "spread": "0.28 eV (22%)"}, "loss_by_H₂": {"equation": "C₆H₆N* + H₂ → aniline + H*", "note": "In r²SCAN+rVV10 its top is crossed far faster than this, and the rate is set by the escape of what leaves.", "reaction_energy_with_the_by_product_adsorbed_eV": {"r²SCAN+rVV10": -0.02, "rev-vdW-DF2": 0.06, "optB88-vdW": 0.09, "spread": "0.11 eV"}, "reaction_energy_with_the_by_product_in_the_gas_eV": {"r²SCAN+rVV10": 1.66, "rev-vdW-DF2": 1.6, "optB88-vdW": 1.86, "spread": "0.26 eV (16%)"}, "vibrations": "calculated", "log10_rate_per_molecule_per_second": {"r²SCAN+rVV10": [-11.3, -7.4, -4.8], "rev-vdW-DF2": [-10.7, -6.9], "optB88-vdW": [-13.8, -9.4, -6.5]}}, "notes_on_the_results": {"doubts": ["The program warned of the cell with 4 molecules (density in vacuum).", "The program warned of the cell with 5 molecules (density in vacuum).", "The program warned of the cell with 6 molecules (density in vacuum).", "The program warned of the cell with 7 molecules (density in vacuum).", "The program warned of the cell with 8 molecules (density in vacuum).", "The program warned of the cell with 9 molecules (density in vacuum).", "The program warned of the layer with a hole (density in vacuum)."]}}, "SiO₂": {"form": "a layer of C₆H₆N from aniline, held by N–Si bonds, in place of some of the face's OH (aniline + OH* → C₆H₆N* + H₂O)", "molecules_in_the_cell": 5, "molecules_per_nm2": 3.4, "bonds_to_the_face": {"N–Si": {"mean_Å": 1.7}}, "hydrogen_bonds": {"the face's O–H to its N": {"for_each_molecule": 0.2, "mean_Å": 1.78}, "its N–H to the face's O": {"for_each_molecule": 0.2, "mean_Å": 2.17}}, "share_of_the_face_hidden_from_above": 0.81, "widest_opening_from_above_Å": 3.2, "widest_opening_with_one_missing_Å": 4.3, "energy_of_adding_the_first_eV": {"r²SCAN+rVV10": 0.11, "rev-vdW-DF2": 0.12, "optB88-vdW": -0.07, "HSE06-D3(BJ)": -0.05, "ωB97M-V": 0.0, "spread": "0.19 eV (173%)"}, "notes_on_the_results": {"doubts": ["By r²SCAN+rVV10 this form wouldn't be taken up in 100 s at 100 Pa and then stay for a second, between 100 and 300 °C, so the layer may not form.", "At 200 °C, with the inhibitor at 100 Pa and what it gives off at 0.1 Pa, this layer's free energy is about 0.4 eV a cell above that of a layer of 1 molecule, by r²SCAN+rVV10 and a lone molecule's thermal terms. So it would fill only with more of the inhibitor, or less of that gas."]}}}, "precursor_on_a_full_layer": {"TiN(100)": {"cell": "1.78 nm², with 264 atoms in the slab and its layer, 2×2 k-points and a cutoff of 510 eV", "not_searched": ["The clean face's reaction Ru(EtCp)(NC₄H₄) → Ru(NC₄H₄)* + EtCp* wasn't searched here.", "The clean face's reaction Ru(EtCp)(NC₄H₄) → C₁₁H₁₂NRu* + H*, by C–H scission, with the H going to the face's N wasn't searched here.", "The products of scission of its Ru–NC₄H₄ bond didn't keep their bonds as DFT relaxed them."], "whole_molecule": {"held_by": "no bond or hydrogen bond, going by distances", "shortest_distances_Å": {"its Ru to an inhibitor's H": 3.03}, "bader_charge_of_the_bound_molecule_e": 0.0, "binding_energy_eV": {"r²SCAN+rVV10": -0.62, "rev-vdW-DF2": -0.53, "optB88-vdW": -0.76, "spread": "0.23 eV (37%)"}, "vibrations": "estimated", "desorption": {"log10_rate_constant_per_second": {"r²SCAN+rVV10": [11.9, "at once", "at once"], "rev-vdW-DF2": ["at once", "at once", "at once"], "optB88-vdW": [10.2, 11.7, 12.7]}}}}, "SiO₂": "It wasn't calculated, since this layer isn't shown to stay at any of these temperatures, by any of the methods."}, "precursor_on_a_layer_with_one_molecule_missing": {"TiN(100)": {"cell": "1.78 nm², with 251 atoms in the slab and its layer, 2×2 k-points and a cutoff of 510 eV", "not_searched": ["The clean face's reaction Ru(EtCp)(NC₄H₄) → Ru(NC₄H₄)* + EtCp* wasn't searched here.", "The clean face's reaction Ru(EtCp)(NC₄H₄) → C₁₁H₁₂NRu* + H*, by C–H scission, with the H going to the face's N wasn't searched here.", "The products of scission of its Ru–NC₄H₄ bond didn't keep their bonds as DFT relaxed them."], "whole_molecule": {"held_by": "no bond or hydrogen bond, going by distances", "shortest_distances_Å": {"its H to an inhibitor's H": 2.19}, "height_of_its_Ru_above_the_undisturbed_layer's_highest_heavy_atom_Å": 2.8, "bader_charge_of_the_bound_molecule_e": 0.0, "binding_energy_eV": {"r²SCAN+rVV10": -0.62, "rev-vdW-DF2": -0.53, "optB88-vdW": -0.76, "spread": "0.23 eV (37%)"}, "vibrations": "estimated", "desorption": {"log10_rate_constant_per_second": {"r²SCAN+rVV10": [11.9, "at once", "at once"], "rev-vdW-DF2": [12.9, "at once", "at once"], "optB88-vdW": [10.2, 11.7, 12.7], "spread": [2.7, null, null]}}}, "fastest_reaction_by_r²SCAN+rVV10_at_250_C": {"equation": "Ru(EtCp)(NC₄H₄) → C₁₁H₁₂NRu* + H*, by C–H scission, with the H going to an inhibitor's N", "doubts": ["Some of these results are doubtful; see the notes after them."], "sort": "scission of one of its C–H bonds at an inhibitor's N", "lengths_at_its_top_Å": {"C–H, parting": 1.41}, "reaction_energy_eV": {"r²SCAN+rVV10": 0.14, "rev-vdW-DF2": 0.36, "optB88-vdW": 0.02, "spread": "0.34 eV (243%)"}, "vibrations": "estimated", "log10_prefactor_per_second_at_250_C": 11.3, "notes_on_the_results": {"doubts": ["By r²SCAN+rVV10 at 250 °C its product mostly falls back, so its rate rests on the assumed further step, and would be higher if that is quicker."]}}}, "SiO₂": "It wasn't calculated, since this layer isn't shown to stay at any of these temperatures, by any of the methods."}, "comparison": {"about": "These are calculated steps on ideal slabs, and no forecast of whether or where a film grows, even where the methods agree. A rule that we built on such steps called 22 of 50 published cases of selective deposition rightly (44%), where always saying “no selectivity” gets 25. What follows comes from the same states as the rates above. The precursor's uptake is how often an empty site gains it for at least a second. Where the bound molecule stays that long, every collision is assumed to count, less any that a calculated saddle before that state turns back. Otherwise it's the collisions times the chance of its likeliest reaction that leaves its central atom there. It has a range where a product can fall back or carry that atom off, or where the whole molecule, if it ignored its neighbours, would fill most sites but leaves within a second, as the further step that uses that state up takes a second or no time. Where r²SCAN+rVV10 has a by-product leave within that second, its calculated exit is the further step, and gives no range. By our own criterion the inhibitor stays where a lone molecule takes the layer's form within 100 s at 100 Pa, and then can't return to the gas within a second. A form that loses an H to a metal, or an acidic one to a bare metallic nitride's N or a metal's adsorbed O (whose hop to the metal is assumed), stays instead unless it's over 0.2 eV uphill in free energy, with that H adsorbed or gone as H₂ at 0.1 Pa, and always where we lack the H's energy. The layer is then taken to be complete, unless heat removes one of its molecules, or takes one over the top of a scission on a metal (other than a β hydrogen's), within a second, which may only thin it, and the precursor then has no rate. Nor has it where a form that wouldn't last crosses such a top, or loses one of two fragments other than H, sooner than it returns to the gas. Otherwise, where no form stays the surface is taken to be clean, though a few molecules may still break there, and where only another form does, whose layer wasn't calculated, the precursor has no rate. A layer is full by our own cut-off on what a further molecule gains, and a missing molecule's site is as it was before the inhibitor came. Further bonds, cross-links and reactions of a molecule's leftover ligands are left out, and only a few sorts of loss were searched. A form that has given off a by-product is assumed not to return, though on a hydroxylated oxide it might, by taking a neighbouring OH's proton.", "the_inhibitor's_fate": {"TiN(100)": {"note": "These leave out its decomposition, which has no calculated rate.", "r²SCAN+rVV10": ["stays unless it decomposes", "stays unless it decomposes", "stays unless it decomposes"], "rev-vdW-DF2": ["stays unless it decomposes", "stays unless it decomposes", "stays unless it decomposes"], "optB88-vdW": ["stays unless it decomposes", "stays unless it decomposes", "stays unless it decomposes"]}, "SiO₂": {"r²SCAN+rVV10": ["reacts too slowly to stay", "reacts too slowly to stay", "reacts too slowly to stay"], "rev-vdW-DF2": ["reacts too slowly to stay", "reacts too slowly to stay", "reacts too slowly to stay"], "optB88-vdW": ["reacts too slowly to stay", "reacts too slowly to stay", "reacts too slowly to stay"], "HSE06-D3(BJ)": ["reacts too slowly to stay", "reacts too slowly to stay", "reacts too slowly to stay"], "ωB97M-V": ["reacts too slowly to stay", "reacts too slowly to stay", "reacts too slowly to stay"]}}, "log10_of_the_precursor's_uptake_on_TiN(100)_over_that_on_SiO₂": {"without the inhibitor": {"r²SCAN+rVV10": ["0.0 to 5.6", 4.6], "rev-vdW-DF2": ["-0.8 to 5.1", 3.3, 2.1], "optB88-vdW": [0.0, "0.0 to 1.6", 1.3]}}, "at_250_C": {"the inhibitor": "By r²SCAN+rVV10, on TiN(100) the inhibitor stays unless it decomposes, and on SiO₂ it reacts too slowly to stay. On TiN(100) the layer's form lasts only if the H that it loses is carried off. On TiN(100) no rate is given for the layer's loss by heat. On SiO₂ the inhibitor would react in about 10^4.9 s, so a longer dose or a slightly lower barrier would leave some of it. On SiO₂ the inhibitor's own barrier is rough, as its top is no saddle.", "without the inhibitor": "By r²SCAN+rVV10, on TiN(100) the precursor is taken up by reacting (Ru(EtCp)(NC₄H₄) → C₁₁H₁₂NRu* + H*, by C–H scission, on the face's metal atoms), at about 10^4 s⁻¹. On TiN(100) the uptake is that into a deep minimum on that path, from which the rest of the reaction can be far slower. On TiN(100) that holds only if the H that it loses doesn't return. On SiO₂ the precursor is taken up by reacting (O–H* + Ru(EtCp)(NC₄H₄) → O–Ru(EtCp)* + pyrrole), at about 10^0 s⁻¹. On SiO₂ part of that reaction's way has no calculated top, so the rate may be too high. On SiO₂ that reaction may have an easier way than the one that is given, so the rate may be too low. Its calculated uptake is at least tenfold faster on TiN(100) by r²SCAN+rVV10 and rev-vdW-DF2, but left undecided between the two by optB88-vdW. It's over 1 s⁻¹ on both by optB88-vdW."}}, "run_times": {"about": "Measured hours of all the calculations that this pair draws on, most of which other records share. A card is a GPU.", "programs": ["dft", "dft", "PET-MAD-S 1.6.0", "dft-python", "simple-dftd3 1.7"], "r²SCAN+rVV10": {"core_hours": 3313.37}, "rev-vdW-DF2": {"core_hours": 184.33}, "optB88-vdW": {"core_hours": 198.88}, "HSE06-D3(BJ)": {"core_hours": 26.98, "card_hours": 0.09}, "ωB97M-V": {"core_hours": 215.37, "card_hours": 0.17}, "searches, and other runs": {"core_hours": 906.07, "card_hours": 0.3}}}